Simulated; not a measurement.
{"material": "amorphous C₅₀Si₅₀ at 2.591 g/cm³", "family": "covalent amorphous films", "design": {"base": "C", "second": "Si", "second_percent": 50, "third": null, "third_percent": 0, "fourth": null, "fourth_percent": 0, "packing": 100}, "nominal_atomic_percent": {"C": 50.0, "Si": 50.0}, "method": "One cell of this glass, which learned potentials quenched from the melt and DFT then relaxed. One cell's values scatter about the glass's. Springs hindered gas molecules from forming while it was hot, and where there is Si they also hinder any O from bonding to C or H. The density is an input. So fast a quench leaves far more dangling bonds than a real film has, and the composition may really crystallise or unmix. VASP then calculated the cells in r²SCAN+rVV10 at one k-point, without spin. A cell counts as relaxed if no force is over 0.15 eV/Å. A learned potential proposes how the ions follow a strain or a field, and directions in which it slides are pinned. That can leave one cell's modulus a fifth too high. The moduli are Voigt's averages, an upper bound. Neighbours are counted within 0.4 Å of the sum of their covalent radii but not across four-membered rings, and their means are over the atoms other than hydrogen. The mean bond length averages each kind of bond's median, and leaves out bonds to hydrogen. The formation energy is from the elements' crystals and molecules, whose runs had their own cutoff and k-meshes, with no correction. The electrons' responses are plain r²SCAN's. The spectrum is of independent electrons on a finer mesh, with the empty bands raised by HSE06's shift. The index is at 633 nm, from ε∞ in a finite field, with that spectrum's dispersion. A defect's absorption can pull a cell's index below √ε∞.", "check_against_measurements": {"summary": "Against measurements on deposited films, at their measured densities, this method's mean error, and its root-mean-square error in a change, were: Young's modulus 15% high and 31% (9 cases, and 4 with no value); index 31% high and 76% (10 cases, and 7 with no value); dielectric constant κ 4% low and 23% (13 cases, and 1 with no value). Over amorphous materials of all sorts, they were 1% high and 2% for 50 bond lengths, and 1% high and 13% for 53 coordination numbers. The index did no better than predicting no change. No formation energy or thermal conductivity was compared.", "properties": {"Young's modulus": {"bar": "missed, with an error in a change of 31%, against a bar of 22% and 143% for predicting no change", "least_change_taken_as_resolved": "37%"}, "dielectric constant κ": {"bar": "missed, with an error in a change of 23%, against a bar of 15% and 40% for predicting no change", "least_change_taken_as_resolved": "27%"}, "mean bond length": {"bar": "missed, with an error in a change of 2.7% among films, against a bar of 2% and 22% for predicting no change", "least_change_taken_as_resolved": "4%"}, "mean coordination number": {"bar": "missed, with an error in a change of 13% (15% among films), against a bar of 10% and 69% for predicting no change", "least_change_taken_as_resolved": "17%"}}, "failed": {"refractive index": "an error in a change of 76%, against a bar of 3.5% and 18% for predicting no change"}}, "atoms_in_the_cell": {"C": 50, "Si": 50}, "density_g_per_cm3": 2.591, "youngs_modulus_gpa": 240.511, "mean_coordination": 3.86, "mean_bond_length_angstrom": 1.947, "formation_energy_ev_per_atom": 0.221, "pressure_gpa": -16.393, "bulk_modulus_gpa": 97.122, "shear_modulus_gpa": 110.603, "hse06_gap_between_levels_at_gamma_ev": 0.25, "failures": ["It gave no response to a field. Its gap in r²SCAN is under 0.25 eV, which is too narrow for a finite field."], "structure_from_the_learned_potential": {"cubic_cell_side_angstrom": 10.871, "positions_angstrom": {"C": [[1.337, 3.436, 10.268], [9.902, 8.327, 7.2], [7.036, 1.276, 10.603], [10.675, 1.027, 6.401], [3.93, 1.796, 3.325], [9.69, 2.756, 1.269], [6.22, 10.598, 2.51], [5.264, 6.537, 10.069], [4.084, 5.879, 6.221], [7.848, 4.322, 10.327], [2.665, 0.598, 5.695], [6.617, 4.883, 7.885], [0.635, 1.223, 3.407], [0.786, 0.345, 0.387], [10.641, 5.551, 0.33], [5.635, 10.514, 5.406], [3.109, 9.003, 10.404], [7.045, 5.544, 5.03], [1.802, 3.489, 5.262], [8.121, 5.631, 2.4], [1.344, 4.167, 2.664], [0.118, 8.155, 2.098], [2.092, 1.624, 8.365], [9.169, 10.404, 1.742], [2.706, 6.757, 1.239], [4.724, 3.301, 9.727], [2.895, 9.937, 2.588], [7.946, 10.633, 7.473], [9.708, 1.884, 9.207], [2.316, 7.04, 3.876], [6.451, 9.497, 10.251], [4.409, 4.737, 3.309], [8.552, 0.472, 4.439], [8.236, 6.96, 9.759], [4.127, 0.582, 0.426], [0.18, 8.316, 10.2], [4.76, 10.587, 8.292], [8.029, 8.498, 4.493], [9.545, 3.41, 4.331], [10.214, 5.704, 8.226], [7.606, 2.319, 6.532], [2.019, 9.344, 7.452], [5.011, 7.76, 3.7], [4.767, 2.85, 6.03], [10.404, 6.276, 4.749], [6.46, 7.956, 7.334], [0.276, 9.405, 4.616], [2.198, 6.521, 9.116], [6.971, 2.839, 3.314], [3.203, 8.426, 6.761]], "Si": [[1.764, 8.486, 9.22], [8.657, 5.756, 0.458], [1.668, 10.609, 4.056], [5.283, 2.116, 0.199], [7.288, 1.041, 3.279], [3.271, 8.066, 2.622], [5.842, 4.826, 9.659], [4.347, 0.272, 2.288], [0.268, 9.68, 6.488], [3.727, 4.219, 5.38], [3.621, 7.371, 5.119], [0.591, 1.685, 9.689], [0.395, 3.943, 1.016], [5.883, 5.946, 3.52], [10.584, 9.443, 0.835], [8.554, 2.543, 10.5], [5.06, 9.279, 6.973], [2.472, 10.452, 0.716], [8.499, 6.544, 4.15], [0.731, 7.086, 0.806], [2.962, 2.887, 9.489], [10.81, 6.624, 6.637], [7.735, 3.605, 5.015], [4.584, 10.052, 10.082], [6.047, 6.147, 6.642], [1.51, 1.92, 6.471], [2.646, 6.659, 7.303], [10.071, 1.573, 4.671], [2.005, 2.581, 3.527], [9.28, 9.741, 3.724], [4.335, 1.228, 5.15], [7.278, 0.542, 5.935], [3.543, 7.009, 10.469], [10.51, 1.06, 1.733], [6.558, 7.731, 9.532], [2.976, 0.121, 7.573], [0.673, 5.242, 9.509], [8.11, 8.783, 6.678], [9.194, 1.333, 7.576], [0.265, 4.48, 4.35], [6.72, 0.01, 8.971], [9.828, 7.559, 8.983], [6.11, 3.203, 7.167], [0.556, 7.697, 3.831], [6.21, 9.242, 3.983], [2.727, 5.516, 2.681], [8.33, 5.273, 8.776], [5.144, 3.094, 2.627], [7.288, 10.534, 0.843], [8.622, 3.679, 2.632]]}}, "structure_relaxed_by_dft": {"cubic_cell_side_angstrom": 10.871, "positions_angstrom": {"C": [[1.338, 3.426, 10.285], [9.917, 8.342, 7.202], [7.05, 1.265, 10.608], [10.68, 1.039, 6.404], [3.918, 1.796, 3.317], [9.689, 2.754, 1.278], [6.229, 10.599, 2.51], [5.256, 6.526, 10.025], [4.085, 5.893, 6.223], [7.83, 4.325, 10.333], [2.66, 0.596, 5.692], [6.62, 4.879, 7.89], [0.64, 1.221, 3.407], [0.775, 0.321, 0.377], [10.628, 5.544, 0.324], [5.639, 10.514, 5.404], [3.11, 8.984, 10.404], [7.046, 5.542, 5.05], [1.809, 3.504, 5.265], [8.119, 5.643, 2.404], [1.333, 4.165, 2.668], [0.145, 8.159, 2.087], [2.103, 1.632, 8.366], [9.176, 10.377, 1.75], [2.709, 6.752, 1.248], [4.718, 3.296, 9.756], [2.896, 9.933, 2.594], [7.96, 10.625, 7.471], [9.703, 1.889, 9.214], [2.308, 7.045, 3.88], [6.45, 9.491, 10.232], [4.388, 4.734, 3.353], [8.557, 0.481, 4.431], [8.233, 6.96, 9.756], [4.129, 0.562, 0.429], [0.181, 8.308, 10.193], [4.777, 10.598, 8.293], [8.023, 8.495, 4.532], [9.546, 3.414, 4.344], [10.204, 5.711, 8.21], [7.628, 2.316, 6.539], [2.011, 9.349, 7.449], [5.01, 7.767, 3.696], [4.783, 2.859, 6.008], [10.399, 6.282, 4.745], [6.46, 7.946, 7.339], [0.26, 9.407, 4.613], [2.192, 6.512, 9.112], [6.965, 2.84, 3.324], [3.222, 8.445, 6.768]], "Si": [[1.763, 8.482, 9.201], [8.653, 5.765, 0.466], [1.666, 10.602, 4.053], [5.281, 2.08, 0.194], [7.299, 1.045, 3.265], [3.28, 8.063, 2.629], [5.881, 4.78, 9.691], [4.355, 0.262, 2.297], [0.266, 9.716, 6.487], [3.733, 4.234, 5.345], [3.617, 7.383, 5.12], [0.612, 1.678, 9.696], [0.387, 3.944, 1.022], [5.863, 5.96, 3.557], [10.611, 9.472, 0.801], [8.541, 2.543, 10.529], [5.066, 9.289, 6.963], [2.486, 10.436, 0.727], [8.493, 6.544, 4.173], [0.714, 7.074, 0.783], [2.951, 2.885, 9.496], [10.828, 6.639, 6.624], [7.726, 3.609, 5.023], [4.583, 10.043, 10.079], [6.035, 6.142, 6.643], [1.521, 1.938, 6.465], [2.66, 6.666, 7.308], [10.075, 1.581, 4.672], [1.999, 2.583, 3.527], [9.272, 9.737, 3.748], [4.332, 1.232, 5.143], [7.282, 0.541, 5.927], [3.518, 7.018, 10.464], [10.519, 1.06, 1.748], [6.571, 7.747, 9.453], [2.973, 0.122, 7.562], [0.659, 5.231, 9.498], [8.121, 8.776, 6.668], [9.18, 1.335, 7.55], [0.264, 4.484, 4.36], [6.697, 0.019, 8.947], [9.826, 7.565, 8.98], [6.123, 3.207, 7.152], [0.548, 7.698, 3.847], [6.221, 9.25, 3.99], [2.706, 5.515, 2.707], [8.327, 5.287, 8.765], [5.137, 3.104, 2.653], [7.293, 10.514, 0.844], [8.638, 3.678, 2.648]]}}, "run_times": ["melt and quenches on learned NEPs in LAMMPS, and an anneal on PET-MAD-S 1.6, 6 runs (100 atoms): 2,509 to 3,998 s each on 4 vCPUs (AMD EPYC, Intel Xeon).", "r²SCAN+rVV10 relaxation in VASP, 5 runs (100 atoms): 303 to 1,080 s each on 16 vCPUs (AMD EPYC, Intel Xeon).", "r²SCAN response to a field in VASP, with no result: 94 s on 16 vCPUs (AMD EPYC).", "r²SCAN+rVV10 elastic constants in VASP, 5 runs (100 atoms): 445 to 1,063 s each on 16 vCPUs (AMD EPYC, Intel Xeon).", "HSE06 levels in VASP, 3 runs (100 atoms): 75 to 679 s each on 16 vCPUs (AMD EPYC).", "r²SCAN optical spectrum in VASP, 3 runs (100 atoms): 379 to 546 s each on 16 vCPUs (AMD EPYC).", "r²SCAN response to a field in VASP, 2 runs (100 atoms): 1,049 to 1,694 s each on 16 vCPUs (AMD EPYC).", "r²SCAN+rVV10 force constants in VASP, 2 runs (100 atoms): 619 to 676 s each on 16 vCPUs (AMD EPYC, Intel Xeon)."]}